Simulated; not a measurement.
{"formula": "PbCo2(HPO3)3", "space_group": "Cm", "property": "magnetic ordering temperature, exchange couplings and magnons", "method": {"name": "r²SCAN+U (U = 2.3 eV on Co) fit to collinear orders' energies, with a classical Monte Carlo", "program": "The DFT code and UppASD 6.0.2", "known_error": "On oxides and fluorides with a U it was mostly too low, and came within a quarter of the measured ordering temperature for 7 of 9 in our first test but only 1 of 11 in a second, where it gave 0.1 to 2 times the measured one, and it was far too high for a ferromagnetic iodide."}, "notes": ["These values belong to the calculated collinear order, which may well not be the real one, and another order would have others.", "The couplings are from the energies of collinear orders, with the relaxed crystal held. 15 runs were made, in cells of up to 72 atoms. The k-meshes have 12 to 24 points.", "The model leaves out anisotropy, which can hold a collinear order against a small gain.", "The Curie–Weiss temperature is much rougher than an ordering temperature, and can have the wrong sign where couplings compete.", "A coupling's neighbours are the number of such pairs that an atom of its first site has, on average.", "With the same couplings, quantum spins S would have mean-field and Curie–Weiss temperatures (S + 1)/S times as large as these classical ones.", "With a U the couplings and magnons may still be too strong. Classical spins order too low, which can hide that in the temperature.", "An element's sites are numbered as they come in the structure.", "The values leave out spin–orbit coupling.", "The remaining notes are on the crystal's structure and ground state.", "In our tests on oxides, the gap in r²SCAN with a U missed measured ones by 0.5 eV on average, and was about as often too wide as too narrow.", "r²SCAN+U can choose the wrong magnetic order, or give one to a crystal that really has none.", "With a U, an order of the d orbitals can distort a crystal far more than it really does."], "caution": "Some of these results are doubtful; see the notes after them.", "values": {"neel_temperature_K": null, "mean_field_temperature_K": null, "curie_weiss_temperature_K": -16, "model_keeps_the_order": false, "magnon_bandwidth_meV": null, "mean_spins_with_what_they_induce_μB": {"Co1": 3.0, "Co2": 3.0}, "chief_couplings": [{"pair": "Co1–Co2", "distance_Å": 2.88, "neighbours": 1, "spins": "parallel", "J_meV": 0.97}, {"pair": "Co1–Co2", "distance_Å": 6.05, "neighbours": 4, "spins": "half opposed", "J_meV": 0.03}, {"pair": "Co1–Co1", "distance_Å": 5.33, "neighbours": 6, "spins": "67% opposed", "J_meV": -1.22}, {"pair": "Co2–Co2", "distance_Å": 5.33, "neighbours": 6, "spins": "67% opposed", "J_meV": -0.54}]}, "structure": {"cell": {"a": 9.234, "b": 5.329, "c": 9.027, "beta": 110.12}, "sites": [["Pb", "2a", 0, 0, 0], ["Co", "2a", 0.1275, 0, 0.3847], ["Co", "2a", 0.2406, 0, 0.7239], ["H", "2a", 0.4787, 0, 0.436], ["H", "2a", 0.5508, 0, 0.6505], ["H", "2a", 0.7778, 0, 0.3373], ["P", "2a", 0.4241, 0, 0.2713], ["P", "2a", 0.6064, 0, 0.8148], ["P", "2a", 0.8325, 0, 0.5021], ["O", "2a", 0.0087, 0, 0.5531], ["O", "2a", 0.2484, 0, 0.2227], ["O", "2a", 0.4686, 0, 0.8719], ["O", "4b", 0.205, 0.2645, 0.8712], ["O", "4b", 0.2681, 0.2604, 0.5511], ["O", "4b", 0.4892, 0.2399, 0.2245]], "relaxed_in": "r²SCAN+U (U = 2.3 eV on Co)", "starting_structure": "a measured one from the Crystallography Open Database"}, "ground_state": {"method": "r²SCAN+U", "program": "dft", "energy_above_hull_meV_per_atom": 14, "magnetic_order": "antiferromagnetic"}, "notes_on_the_results": {"notes": ["They are fitted to E = −Σ J e·e over pairs of unit vectors, so a positive J favours parallel spins. There are 8 couplings, out to 6.4 Å, which take in those of longer bonds. Of the couplings, 1 is too small to tell from none, and taken as none. The fit has no separate term for one bond within that reach. The fit misses the energies by 0.00 meV per spin, where those energies span 4.6 meV per spin.", "All of one atom's couplings add up to: Co1 +3.44, Co2 +2.08 meV. In such a sum each counts as positive where it favours this order. In the model, parallel spins lie 3.5 meV per spin above this order, with the structure held.", "Cooled in UppASD, the model ends in a spiral or canted state, 0.39 meV per spin below this order. That gain is 22.2% of the cooled state's energy. In that state the Co1–Co1 pairs at 5.33 Å that are parallel in this order have a mean cosine of −0.50, and the Co1–Co1 pairs at 5.33 Å that are opposed in this order have a mean cosine of −0.50.", "In a classical Monte Carlo (UppASD) the cooled state orders at 5.3 K, against 15 K in mean field. Since that state isn't the collinear order that was calculated, neither of its temperatures is given as a value. In one direction its order has next to no stiffness, since its layers or chains are hardly coupled or since couplings cancel, and a lone layer or chain of such spins never quite orders. So the Monte Carlo's figure is only an estimate: the temperature at which the order spreads across the finite sample that was simulated, or across one of its layers. Whether and where the real crystal orders would depend on its anisotropy and on quantum fluctuations, which are left out.", "The remaining notes are on the crystal's structure and ground state.", "The crystal's structure is within 0.1 Å of space group R3m.", "The crystal's relaxation began in space group R3m with 18 atoms in the primitive cell, and didn't keep that symmetry.", "The lowest calculated mixture of competing phases rests on the fitted energy of Co, with which that metal's compounds are usually off by 0.1 eV for each of its atoms, and seldom by over 0.3. Alloys and other metal-rich compounds of Co are left out in r²SCAN+U, and one of them might lower the mixture."]}, "run_times": {"this_property": ["r²SCAN+U single point, 15 runs (spin-polarised): from 18 s (36 atoms, 24 k-points) to 1.9 min (72 atoms, 18 k-points) on 16 vCPUs (AMD EPYC), summing to 12 min.", "UppASD, classical Heisenberg Monte Carlo temperature scan with the model's ground state (4 spins and 22 couplings per cell, supercells of some thousands of spins): 1.8 min on 16 vCPUs (AMD EPYC).", "Together these used 3.6 vCPU-hours."]}}